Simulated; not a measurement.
{"formula": "Y5MgIn3", "space_group": "P6_3/mcm", "property": "relaxed structure and formation energy", "method": {"name": "r²SCAN", "program": "dft", "known_error": "On alloys and other crystals with few anions or none in our tests, it missed measured formation enthalpies by 0.05 eV per atom and volumes by 1.5% on average. Its competing phases and elements may have used any of our builds. Put on one zero, their energies agreed within 0.13 meV per atom in nine of ten, but about one magnetic run in fifty ended in another state."}, "notes": ["A learned potential took the relaxation's first steps, and DFT finished it. No distortion of lower symmetry was looked for, except any that an order of spins or orbitals brings, so the crystal may be unstable against one.", "The hull is built from a list of measured and predicted phases of these elements, in the same method. Most of those were relaxed by a learned potential and then loosely by DFT, which in a few left the potential's cell as it was.", "In our tests the cohesive energies of 22 transition metals missed by 0.4 eV per atom on average, and a compound carries its elements' errors in proportion.", "The states at the Fermi level are averaged over about 0.1 eV.", "A label such as Y1 counts that element's sites, in the structure's order.", "The formation energy is relative to hcp Y (ferromagnetic in r²SCAN, unlike the real metal; the moments lower that metal by about 40 meV per Y atom), hcp Mg and tetragonal In.", "Our list of phases has no other structure of this formula, so none was compared."], "caution": "Some of these results are doubtful; see the notes after them.", "values": {"formation_energy_eV_per_atom": -0.506, "energy_above_hull_meV_per_atom": 9, "cohesive_energy_eV_per_atom": 3.78, "band_gap_eV": 0.0, "states_at_fermi_level_per_eV_per_atom": 0.56, "unenhanced_sommerfeld_coefficient_mJ_per_K2_per_mol_of_atoms": 1.32, "density_g_per_cm3": 5.44, "volume_Å3_per_atom": 27.57, "magnetic_order": "ferromagnetic", "kind_of_order_is_decided_in_this_method": false, "net_moment_μB_per_formula_unit": 1.08, "dimensions_of_bonding": 3, "is_polar": false, "nearest_neighbours_Å": {"Y–In": 3.11, "Y–Mg": 3.25, "Y–Y": 3.32}, "neighbours": {"Y1": "8 Y (2 at 3.32 and 6 at 3.66 Å) and 6 In at 3.41 Å", "Y2": "5 In (2 at 3.11, 1 at 3.15 and 2 at 3.37 Å), 2 Mg at 3.25 Å and 4 Y at 3.66 Å", "Mg": "6 Y at 3.25 Å and 2 Mg at 3.32 Å", "In": "9 Y at 3.11 to 3.41 Å"}, "shortest_distances_of_other_pairs_Å": {"Mg–In": 3.74}, "lowest_mixture_of_other_formulas": [{"formula": "Y3In2", "space_group": "I4/mcm", "share_of_atoms": 0.556, "formation_energy_eV_per_atom": -0.592, "structure_is_by_analogy": true}, {"formula": "Y2MgIn", "space_group": "Fm-3m", "share_of_atoms": 0.444, "formation_energy_eV_per_atom": -0.419, "structure_is_by_analogy": true}], "energy_above_that_mixture_meV_per_atom": 9}, "structure": {"cell": {"a": 9.284, "c": 6.649}, "sites": [["Y", "4d", "1/3", "2/3", 0], ["Y", "6g", 0.3004, 0, 0.25], ["Mg", "2b", 0, 0, 0], ["In", "6g", 0.6395, 0, 0.25]], "relaxed_in": "r²SCAN", "before_relaxation": {"source": "a calculated one from the Open Quantum Materials Database", "space_group": "P6_3/mcm", "cell": {"a": 9.289, "c": 6.629}, "sites": [["Y", "4d", "1/3", "2/3", 0], ["Y", "6g", 0.3015, 0, 0.25], ["Mg", "2b", 0, 0, 0], ["In", "6g", 0.6398, 0, 0.25]]}}, "notes_on_the_results": {"notes": ["The relaxed crystal is itself among the listed phases, one from OQMD.", "The magnetic order is undecided, since the lowest states are too close to rank with confidence. DFT often gives a metal weak moments that the real one lacks, so this one's may not be real."]}, "run_times": {"relaxation_and_ground_state": ["The learned potential PET-MAD, first guess at the structure, which DFT may not use (18 atoms): 15 s on 4 vCPUs (AMD EPYC).", "r²SCAN single point, 2 runs (18 atoms): 13 s (96 k-points, light settings) and 29 s (36 k-points, spin-polarised) on 4 vCPUs (AMD EPYC).", "r²SCAN single point, 16 runs (spin-polarised): from 16 s (18 atoms, 96 k-points, light settings) to 2.5 min (36 atoms, 144 k-points) on 16 vCPUs, summing to 15 min.", "r²SCAN relaxation, 4 runs (spin-polarised): from 22 s (18 atoms, 96 k-points, 6 steps) to 4.0 min (36 atoms, 144 k-points, 5 steps) on 16 vCPUs (AMD EPYC), summing to 9.2 min.", "r²SCAN single point with band energies (18 atoms, 288 k-points, bands at 68 k-points, spin-polarised): 60 s on 16 vCPUs (AMD EPYC).", "Together these used 6.7 vCPU-hours."]}}